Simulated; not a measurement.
{"formula": "Mg2Ni7Al12", "space_group": "P-6", "property": "relaxed structure and formation energy", "method": {"name": "r²SCAN", "program": "dft", "known_error": "On alloys and other crystals with few anions or none in our tests, it missed measured formation enthalpies by 0.05 eV per atom and volumes by 1.5% on average. Its competing phases and elements may have used any of our builds. Put on one zero, their energies agreed within 0.13 meV per atom in nine of ten, but about one magnetic run in fifty ended in another state."}, "notes": ["A learned potential took the relaxation's first steps, and DFT finished it. No distortion of lower symmetry was looked for, except any that an order of spins or orbitals brings, so the crystal may be unstable against one.", "The hull is built from a list of measured and predicted phases of these elements, in the same method. Most of those were relaxed by a learned potential and then loosely by DFT, which in a few left the potential's cell as it was.", "In our tests the cohesive energies of 22 transition metals missed by 0.4 eV per atom on average, and a compound carries its elements' errors in proportion.", "The states at the Fermi level are averaged over about 0.1 eV.", "A label such as Mg1 counts that element's sites, in the structure's order.", "The formation energy is relative to hcp Mg, ferromagnetic fcc Ni and fcc Al.", "Our list of phases has no other structure of this formula, so none was compared."], "values": {"formation_energy_eV_per_atom": -0.418, "energy_above_hull_meV_per_atom": 120, "cohesive_energy_eV_per_atom": 4.18, "band_gap_eV": 0.0, "states_at_fermi_level_per_eV_per_atom": 0.34, "unenhanced_sommerfeld_coefficient_mJ_per_K2_per_mol_of_atoms": 0.8, "density_g_per_cm3": 4.51, "volume_Å3_per_atom": 13.72, "magnetic_order": "none", "dimensions_of_bonding": 3, "is_polar": false, "nearest_neighbours_Å": {"Ni–Al": 2.39, "Mg–Ni": 2.78}, "neighbours": {"Mg1": "6 Ni at 2.78 Å, 2 Mg at 2.97 Å and 6 Al at 2.98 Å", "Mg2": "6 Ni at 2.86 Å, 2 Mg at 2.97 Å and 6 Al at 3.00 Å", "Ni1": "9 Al (3 at 2.46 and 6 at 2.63 Å) and 2 Ni at 2.97 Å", "Ni2": "7 Al at 2.45 to 2.61 Å, 2 Mg at 2.86 Å and 2 Ni at 2.97 Å", "Ni3": "7 Al at 2.39 to 2.68 Å, 2 Mg at 2.78 Å and 2 Ni at 2.97 Å", "Al1": "4 Ni (1 at 2.45, 2 at 2.46 and 1 at 2.61 Å), 6 Al (2 at 2.64, 2 at 2.76 and 2 at 2.97 Å) and 2 Mg at 3.00 Å", "Al2": "4 Ni (2 at 2.39, 1 at 2.46 and 1 at 2.55 Å) and 8 Al at 2.63 to 2.97 Å", "Al3": "4 Ni (1 at 2.44, 2 at 2.46 and 1 at 2.51 Å), 6 Al (2 at 2.63, 2 at 2.64 and 2 at 2.97 Å) and 2 Mg at 2.98 Å", "Al4": "5 Ni (2 at 2.51, 2 at 2.63 and 1 at 2.68 Å) and 8 Al at 2.72 to 2.97 Å"}, "lowest_mixture_of_other_formulas": [{"formula": "Ni2Al3", "space_group": "P-3m1", "share_of_atoms": 0.606, "formation_energy_eV_per_atom": -0.64, "structure_is_from": "the Materials Project"}, {"formula": "Mg6Ni7Al16", "space_group": "Fm-3m", "share_of_atoms": 0.377, "formation_energy_eV_per_atom": -0.399, "structure_is_by_analogy": true}, {"formula": "Mg", "share_of_atoms": 0.017}], "energy_above_that_mixture_meV_per_atom": 120}, "structure": {"cell": {"a": 10.59, "c": 2.967}, "sites": [["Mg", "1a", 0, 0, 0], ["Mg", "1d", "1/3", "2/3", 0.5], ["Ni", "1e", "2/3", "1/3", 0], ["Ni", "3j", 0.0812, 0.4649, 0], ["Ni", "3k", 0.2401, 0.1967, 0.5], ["Al", "3j", 0.1118, 0.71, 0], ["Al", "3j", 0.4009, 0.1676, 0], ["Al", "3k", 0.0523, 0.2665, 0.5], ["Al", "3k", 0.5168, 0.4166, 0.5]], "relaxed_in": "r²SCAN", "before_relaxation": {"source": "a calculated one from the Alexandria database", "space_group": "P-6", "cell": {"a": 10.708, "c": 2.978}, "sites": [["Mg", "1a", 0, 0, 0], ["Mg", "1d", "1/3", "2/3", 0.5], ["Ni", "1e", "2/3", "1/3", 0], ["Ni", "3j", 0.0798, 0.4644, 0], ["Ni", "3k", 0.2409, 0.1975, 0.5], ["Al", "3j", 0.1135, 0.7103, 0], ["Al", "3j", 0.4012, 0.1668, 0], ["Al", "3k", 0.0523, 0.2658, 0.5], ["Al", "3k", 0.5157, 0.4152, 0.5]]}}, "notes_on_the_results": {"notes": ["No lower state came from starting with parallel spins."]}, "run_times": {"relaxation_and_ground_state": ["The learned potential PET-OMat, first guess at the structure, which DFT may not use (21 atoms): 9 s on 4 vCPUs (Intel Xeon).", "r²SCAN single point, 2 runs (21 atoms): 37 s (192 k-points, light settings) and 40 s (72 k-points, spin-polarised) on 4 vCPUs (Intel Xeon).", "r²SCAN single point, 3 runs (21 atoms): from 17 s (425 k-points) to 20 s (192 k-points, spin-polarised, light settings) on 16 vCPUs (Intel Xeon), summing to 55 s.", "r²SCAN relaxation, 2 runs (21 atoms): 26 s (208 k-points, 6 steps) and 26 s (425 k-points, 5 steps) on 16 vCPUs (Intel Xeon).", "r²SCAN single point with band energies (21 atoms, 208 k-points, bands at 136 k-points): 38 s on 16 vCPUs (Intel Xeon).", "Together these used 44 vCPU-minutes."]}}